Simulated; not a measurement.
{"formula": "Co2PdTa4Se12", "space_group": "C2/m", "property": "vacancy", "of": {"defect": "Se vacancy", "site": ["Se", "4i", 0.1834, 0, 0.7631], "charge": 0}, "method": {"name": "r²SCAN+rVV10 supercell, relaxed in a fixed cell", "program": "dft", "known_error": "In 25 pure metals the vacancy's energy was 0.3 eV from the measured one on average and up to 1.1 eV off; no alloy or metallic compound was checked, and of magnetic compounds only two oxides, whose O vacancies were 0.3 and 0.9 eV too high."}, "notes": ["It is in a supercell of 95 atoms that repeats every 10.8 Å.", "In the compound the chemical potential of Se is at most its element's, and wherever it is lower, the vacancy costs less by as much.", "An element's sites are numbered in the order in which the structure lists them.", "The values leave out spin–orbit coupling."], "caution": "The crystal's structure or ground state is in some doubt; see the notes after the results.", "values": {"formation_energy_with_its_atom_put_in_its_element_eV": 2.36, "the_same_with_no_atom_moved_eV": 2.61, "element_as": "trigonal Se (space group P3_121)", "change_of_net_moment_muB": 0.0}, "structure": {"cell": {"a": 13.116, "b": 3.411, "c": 19.249, "beta": 109.3}, "sites": [["Co", "4i", 0.2317, 0, 0.2838], ["Pd", "2a", 0, 0, 0], ["Ta", "4i", 0.2543, 0, 0.5942], ["Ta", "4i", 0.3744, 0, 0.8489], ["Se", "4i", 0.0324, 0, 0.8821], ["Se", "4i", 0.1312, 0, 0.4505], ["Se", "4i", 0.1928, 0, 0.0742], ["Se", "4i", 0.1834, 0, 0.7631], ["Se", "4i", 0.3813, 0, 0.3942], ["Se", "4i", 0.399, 0, 0.719]], "relaxed_in": "r²SCAN+rVV10", "starting_structure": "a calculated one from the Materials Project"}, "ground_state": {"method": "r²SCAN+rVV10", "program": "dft", "energy_above_hull_meV_per_atom": 0, "magnetic_order": "none"}, "notes_on_the_results": {"notes": ["Of the sites that DFT relaxed, the cheapest is Se4.", "Relaxing moves the nearest atoms: 2 Co by 0.11 Å outwards; 1 Ta by 0.16 Å outwards.", "Some of its spins oppose each other, with up to 1.1 μB on one atom.", "A learned potential (PET-OMat) gave DFT its first guesses, and found no other low minimum by pushing the atoms around this vacancy. Also relaxed: Se2, 0.34 eV higher (its largest move is Ta's 0.28 Å); Se1, 0.39 eV higher (its largest move is Pd's 0.34 Å); Se3, 0.51 eV higher (its largest move is Pd's 0.30 Å); Se5, 0.66 eV higher; Se6, 1.08 eV higher. That comparison is only on the relaxation's coarser k-points.", "The remaining notes are on the crystal's structure and ground state.", "The ground state's bands, in r²SCAN+rVV10, touch or overlap only slightly, and that functional can close a real gap."]}, "run_times": {"this_property": ["The learned potential PET-OMat, relaxations of a supercell with a vacancy (94 atoms, 6 defect positions): 65 s on 16 vCPUs (AMD EPYC).", "r²SCAN+rVV10 relaxation in a fixed cell, 9 runs (9 k-points): from 76 s (94 atoms, 5 steps) to 5.2 min (94 atoms, spin-polarised, 5 steps) on 16 vCPUs (AMD EPYC), summing to 25 min.", "r²SCAN+rVV10 relaxation in a fixed cell, 3 runs (94 atoms, 9 k-points): from 9 s to 10 s (both of those: 7 steps) on one H100 GPU, summing to 27 s.", "r²SCAN+rVV10 single point, 13 runs (94 atoms): from 6 s (9 k-points) to 34 s (75 k-points, spin-polarised) on one H100 GPU, summing to 2.1 min.", "r²SCAN+rVV10 single point (19 atoms, 45 k-points): 17 s on 4 vCPUs (AMD EPYC 9R45).", "r²SCAN+rVV10 single point, 12 runs: from 53 s (94 atoms, 9 k-points) to 4.6 min (94 atoms, 9 k-points, spin-polarised) on 16 vCPUs, summing to 28 min.", "Together these used 14 vCPU-hours and 2.6 min of an H100.", "Its runs, timed or not, include those on the perfect crystal, but not any shared ones behind its element's energy."]}}